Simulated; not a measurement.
{"formula": "MgPd4Bi", "space_group": "C2/m", "property": "relaxed structure and formation energy", "method": {"name": "r²SCAN", "program": "dft", "known_error": "On alloys and other crystals with few anions or none in our tests, it missed measured formation enthalpies by 0.05 eV per atom and volumes by 1.5% on average. Its competing phases and elements may have used any of our builds. Put on one zero, their energies agreed within 0.13 meV per atom in nine of ten, but about one magnetic run in fifty ended in another state."}, "notes": ["A learned potential took the relaxation's first steps, and DFT finished it. No distortion of lower symmetry was looked for, except any that an order of spins or orbitals brings, so the crystal may be unstable against one.", "The values with spin–orbit coupling rest on a further run, with no atom moved. All the others leave it out. In our tests on four compounds of Pb, formation energies lay 0.12 eV per atom below measured enthalpies on average without the coupling, and 0.03 below with it.", "The hull is built from a list of measured and predicted phases of these elements, in the same method. Most of those were relaxed by a learned potential and then loosely by DFT, which in a few left the potential's cell as it was.", "In our tests the cohesive energies of 22 transition metals missed by 0.4 eV per atom on average, and a compound carries its elements' errors in proportion.", "Without spin–orbit coupling, which lowers free atoms of Tl, Pb, Bi and Po, the cohesive energy is too high.", "The states at the Fermi level are averaged over about 0.1 eV.", "A label such as Pd1 counts that element's sites, in the structure's order.", "The formation energy is relative to hcp Mg, fcc Pd (ferromagnetic in r²SCAN, unlike the real metal; the moments lower that metal by about 10 meV per Pd atom) and rhombohedral Bi.", "Our list of phases has no other structure of this formula, so none was compared."], "structure": {"cell": {"a": 9.273, "b": 3.817, "c": 6.08, "beta": 109.9}, "sites": [["Mg", "2a", 0, 0, 0], ["Pd", "4i", 0.3329, 0, 0.1576], ["Pd", "4i", 0.3366, 0, 0.6839], ["Bi", "2c", 0, 0, 0.5]], "relaxed_in": "r²SCAN", "before_relaxation": {"source": "a calculated one from the Alexandria database", "space_group": "C2/m", "cell": {"a": 9.349, "b": 3.858, "c": 6.153, "beta": 110.16}, "sites": [["Mg", "2a", 0, 0, 0], ["Pd", "4i", 0.3339, 0, 0.1564], ["Pd", "4i", 0.3354, 0, 0.6843], ["Bi", "2c", 0, 0, 0.5]]}}, "values": {"formation_energy_eV_per_atom": -0.373, "energy_above_hull_meV_per_atom": 61, "cohesive_energy_eV_per_atom": 3.77, "band_gap_eV": 0.0, "states_at_fermi_level_per_eV_per_atom": 0.44, "unenhanced_sommerfeld_coefficient_mJ_per_K2_per_mol_of_atoms": 1.04, "density_g_per_cm3": 10.82, "volume_Å3_per_atom": 16.86, "magnetic_order": "none", "formation_energy_with_spin_orbit_eV_per_atom": -0.338, "band_gap_with_spin_orbit_eV": 0.0, "states_at_fermi_level_with_spin_orbit_per_eV_per_atom": 0.44, "dimensions_of_bonding": 3, "is_polar": false, "nearest_neighbours_Å": {"Mg–Pd": 2.77, "Pd–Pd": 2.77, "Pd–Bi": 2.86}, "neighbours": {"Mg": "10 Pd (4 at 2.77, 4 at 2.82 and 2 at 2.90 Å) and 2 Bi at 3.04 Å [cuboctahedron]", "Pd1": "7 Pd at 2.77 to 3.19 Å, 3 Mg (2 at 2.82 and 1 at 2.90 Å) and 2 Bi at 2.86 Å [cuboctahedron]", "Pd2": "2 Mg at 2.77 Å, 7 Pd at 2.84 to 3.19 Å and 3 Bi (2 at 2.89 and 1 at 2.94 Å) [cuboctahedron]", "Bi": "10 Pd (4 at 2.86, 4 at 2.89 and 2 at 2.94 Å) and 2 Mg at 3.04 Å [cuboctahedron]"}, "shortest_distances_of_other_pairs_Å": {"Mg–Mg": 3.82, "Bi–Bi": 3.82}, "lowest_mixture_of_other_formulas": [{"formula": "MgPd6Bi", "space_group": "P4/mmm", "share_of_atoms": 0.444, "formation_energy_eV_per_atom": -0.375, "structure_is_from": "Alexandria"}, {"formula": "Mg2Pd5Bi", "space_group": "Pbam", "share_of_atoms": 0.444, "formation_energy_eV_per_atom": -0.527, "structure_is_by_analogy": true}, {"formula": "PdBi", "space_group": "P6_3/mmc", "share_of_atoms": 0.111, "formation_energy_eV_per_atom": -0.298, "structure_is_from": "the Materials Project"}], "energy_above_that_mixture_meV_per_atom": 61}, "notes_on_the_results": {"notes": ["No lower state came from starting with parallel spins."]}, "run_times": {"relaxation_and_ground_state": ["The learned potential PET-MAD, first guess at the structure, which DFT may not use (6 atoms): 11 s on 4 vCPUs (Intel Xeon).", "r²SCAN single point, 5 runs (6 atoms): from 13 s (100 k-points, spin-polarised) to 29 s (864 k-points) on 4 vCPUs (Intel Xeon), summing to 1.7 min.", "r²SCAN relaxation, 2 runs (6 atoms): 15 s (864 k-points, 4 steps) and 19 s (400 k-points, 6 steps) on 16 vCPUs (Intel Xeon).", "r²SCAN single point with band energies (6 atoms, 480 k-points, bands at 546 k-points): 13 s on 16 vCPUs (Intel Xeon).", "r²SCAN single point with density of states (6 atoms, 240 k-points, 1,920-point k-mesh for the density of states): 11 s on 16 vCPUs (Intel Xeon).", "r²SCAN+SOC single point with density of states (6 atoms, 240 k-points, 1,920-point k-mesh for the density of states): 57 s on 16 vCPUs (Intel Xeon).", "Together these used 38 vCPU-minutes."]}}